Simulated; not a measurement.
{"formula": "V5Mn4Ir", "space_group": "P4/mmm", "property": "electric field gradients and quadrupole couplings", "method": {"name": "r²SCAN", "program": "dft", "known_error": "These runs use the DFT code's usual PAW data, as the ground state did."}, "notes": ["The gradients are for atoms at rest. Vzz is the tensor's principal value of largest size. A coupling is the size of eQVzz/h, for the isotope's tabulated quadrupole moment Q (Stone, IAEA, INDC(NDS)-0833, 2021). A site's number counts its element's sites in the structure's order.", "Spin–orbit coupling is left out, which can move the gradients at and beside Ir. In our tests it moved some heavy elements' by next to nothing, and Bi's in Bi₂Se₃ by over half.", "The gradients are those of the magnetic state, whose order, uneven filling of the orbitals or slight distortion can give a site a gradient or an asymmetry that the structure's symmetry forbids. Where it makes a site's atoms differ, the largest is given. An NQR line leaves out the hyperfine field of that order, which would split it.", "The remaining notes are on the crystal's structure and ground state.", "r²SCAN can give a metal moments that are too large, or that the real one lacks, and can choose the wrong order.", "r²SCAN's large moments on V made several metals' volumes over 5% too large in our tests."], "caution": "Some of these results are doubtful; see the notes after them.", "structure": {"cell": {"a": 2.97, "c": 15.245}, "sites": [["V", "1a", 0, 0, 0], ["V", "2g", 0, 0, 0.1977], ["V", "2g", 0, 0, 0.3943], ["Mn", "2h", 0.5, 0.5, 0.0985], ["Mn", "2h", 0.5, 0.5, 0.2949], ["Ir", "1d", 0.5, 0.5, 0.5]], "relaxed_in": "r²SCAN", "starting_structure": "a calculated one from the Alexandria database"}, "values": {"sites": {"V1": {"Vzz_1e21_V_per_m2": 0.07, "asymmetry": 0.0, "isotope": "51V", "quadrupole_coupling_size_MHz": 0.083, "highest_NQR_line_MHz": 0.018}, "V2": {"Vzz_1e21_V_per_m2": 0.4, "asymmetry": 0.0, "isotope": "51V", "quadrupole_coupling_size_MHz": 0.508, "highest_NQR_line_MHz": 0.109}, "V3": {"Vzz_1e21_V_per_m2": 0.4, "asymmetry": 0.0, "isotope": "51V", "quadrupole_coupling_size_MHz": 0.503, "highest_NQR_line_MHz": 0.108}, "Mn1": {"Vzz_1e21_V_per_m2": -0.01}, "Mn2": {"Vzz_1e21_V_per_m2": 0.42, "asymmetry": 0.0, "isotope": "55Mn", "quadrupole_coupling_size_MHz": 3.36, "highest_NQR_line_MHz": 1.01}, "Ir": {"Vzz_1e21_V_per_m2": -2.19, "asymmetry": 0.0, "Vzz_axis": "along c", "isotope": "191Ir", "quadrupole_coupling_size_MHz": 43.2, "highest_NQR_line_MHz": 21.6}}}, "ground_state": {"method": "r²SCAN", "program": "dft", "energy_above_hull_meV_per_atom": 61, "magnetic_order": "ferrimagnetic"}, "notes_on_the_results": {"notes": ["By Löwdin's projections in the DFT code, Ir's d orbitals hold 7.99 electrons, and dxy + dx²−y² − (dxz + dyz)/2 − dz² is −0.07, with z along the axis of Vzz. These counts move charge from anions to cations, so they compare only between sites with like neighbours, and to about 0.03 electron. A positive imbalance makes Vzz more positive, but uneven p orbitals, which aren't counted, often outweigh it.", "The gradient at Ir is less sure than the known error says.", "At V1, V2, V3, Mn1 and Mn2, a coarser mesh of k-points may change the gradient by up to a quarter, or by 0.04 × 10²¹ V/m² where it is small.", "At Mn1 the asymmetry comes out as 0.00, and 55Mn's coupling and highest NQR line as 0.096 and 0.029 MHz. Only Vzz is given as a value, and it shows only that the gradient is near zero, since in a metal so small a one may be mostly the k-mesh's noise."]}, "run_times": {"this_property": ["r²SCAN single point with electric field gradients (10 atoms, 3,136 k-points, spin-polarised): 80 s on 16 vCPUs (Intel Xeon).", "r²SCAN single point with electric field gradients on a coarser k-mesh as a check (10 atoms, 1,350 k-points, spin-polarised): 5.5 min on 4 vCPUs (Intel Xeon).", "r²SCAN single point (10 atoms, 676 k-points, spin-polarised): 2.3 min on 4 vCPUs (AMD EPYC).", "Together these used 52 vCPU-minutes."]}}